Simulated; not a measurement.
{"material": "amorphous Sc₀.₆Ti₀.₄O₁.₇ on Ge", "family": "amorphous insulators on silicon, germanium and other cubic channels", "design": {"channel": "Ge", "host": "Sc", "guest": "Ti", "share": 0.4, "nitrogen": 0}, "what": "one periodic stack of amorphous Sc₀.₆Ti₀.₄O₁.₇ and Ge(001), with two interfaces", "formula": "Sc28Ti19Ge88O96", "method": "A stack is periodic, with two abrupt interfaces on Ge(001), and has no native oxide, interlayer, hydrogen or fixed charge. The insulator has just enough extra anions to take the electrons of the faces' cut bonds. The insulator was melted and quenched between the faces by the learned potential PET-MAD, with every mass set to 25 u, under restraints that keep the channel whole, its back bonds free of anions, the anions apart and the film unpolarised. Then r²SCAN relaxed it for up to about eight steps at one k-point, with the channel's inner planes held, and lined up the two sides by the potentials at their atoms. The insulator's edges are medians over 6 cells of the glass alone, which PET-MAD quenched and r²SCAN relaxed. They are from PBE0 with 1/ε∞ of exact exchange, in one snapshot of PET-MAD's zero-point and 300 K vibrations. The channel's edges are HSE06's at r²SCAN's lattice, with the valence edge raised as spin–orbit coupling raises r²SCAN's. The code is our DFT code, but for the channel's lattice and spin–orbit shift and the glass's ε∞, which are VASP's.", "check_against_measurements": {"summary": "This method failed its check, against internal photoemission from one group on 12 channels and photoemission from seven groups on silicon. Between channels, a change in the insulator's conduction edge over the channel's valence edge was 0.68 eV off (root mean square), where 0.5 was allowed and predicting no change gives 0.70. A change of insulator was 0.69 eV off for electrons, against 0.64, and 0.87 for holes, against 0.92. Without silica, both were about twice as far off as predicting no change. Against internal photoemission, the conduction edges of insulators other than silica lay 0.5 eV too low on silicon, on average, and 0.5 eV too high on germanium. Barriers for holes were 0.7 eV too high on average, and Al₂O₃'s and HfO₂'s on silicon 0.9 to 2.3 eV too high. Nine of the alloy channels weren't compared, SiGe among them. The channel's gap, which the barrier for electrons subtracts, is unchecked, as are the density, the permittivity and the bonds.", "properties": {}}, "caveats": ["The potential feels no long-range field, and it sets where the ions near the interface end up, and so the interface's dipole. Melting eight pairs again in r²SCAN moved their mean barriers by up to 0.7 eV, and the standard errors leave that out.", "A stack has a gap if r²SCAN gives it over 0.3 eV at its one k-point. The others are averaged in, and the mean is unsound if they are the majority.", "By our own rule, a cell is partly crystallised if its cations' strongest Bragg peak is over half a perfect crystal's. Glassy ones have 0.15 to 0.4 of it, and some lie between.", "The hybrid's gaps of these glasses can miss those of real films by about 2 eV either way. Silica's is 9.9 eV against a measured 8.9 (Afanas'ev and Stesmans, 2000)."], "this_stack": {"electron_barrier_ev": 1.977, "hole_barrier_ev": 2.637, "r2scan_gap_at_one_k_point_ev": 0.832}, "mean_of_all_stacks": {"electron_barrier_ev": 1.758, "hole_barrier_ev": 2.856, "percent_with_a_gap": 90.0}, "partly_crystallised": false, "strongest_bragg_peak_of_the_cations": 0.246, "mean_atom_of_the_channel_faces": {"bonds_to_insulator_anions": 2.0, "bonds_to_insulator_cations": 0.062, "bonds_along_the_face": 0.0, "share_with_under_four_bonds": 0.0}, "largest_force_left_ev_angstrom": 0.062, "quench_ps": 13.8, "structure_from_learned_potential": {"lattice_angstrom": [[11.361, 0.0, 0.0], [0.0, 11.361, 0.0], [0.0, 0.0, 31.975]], "sites_fractional": [["Ge", 0.0115, 0.0225, 0.4512], ["Ge", 0.2308, 0.2219, 0.4454], ["Ge", 0.9899, 0.4946, 0.4437], ["Ge", 0.2846, 0.7565, 0.4429], ["Ge", 0.4784, 0.9742, 0.441], ["Ge", 0.7953, 0.2804, 0.4451], ["Ge", 0.5223, 0.5229, 0.4477], ["Ge", 0.73, 0.7394, 0.4504], ["Ge", 0.1305, 0.3746, 0.4021], ["Ge", 0.3699, 0.1193, 0.3994], ["Ge", 0.1242, 0.8738, 0.4063], ["Ge", 0.3883, 0.6217, 0.3972], ["Ge", 0.6324, 0.3764, 0.4047], ["Ge", 0.8868, 0.1298, 0.4001], ["Ge", 0.6291, 0.8728, 0.4003], ["Ge", 0.87, 0.6322, 0.4026], ["Ge", 0.0059, 0.2548, 0.3552], ["Ge", 0.2449, 0.9948, 0.3564], ["Ge", 0.0014, 0.7524, 0.3585], ["Ge", 0.2521, 0.4998, 0.3566], ["Ge", 0.502, 0.2508, 0.3587], ["Ge", 0.7532, 0.0038, 0.3575], ["Ge", 0.5058, 0.7525, 0.3542], ["Ge", 0.75, 0.502, 0.3571], ["Ge", 0.125, 0.125, 0.3109], ["Ge", 0.375, 0.375, 0.3109], ["Ge", 0.125, 0.625, 0.3109], ["Ge", 0.375, 0.875, 0.3109], ["Ge", 0.625, 0.125, 0.3109], ["Ge", 0.875, 0.375, 0.3109], ["Ge", 0.625, 0.625, 0.3109], ["Ge", 0.875, 0.875, 0.3109], ["Ge", 0.0, 0.0, 0.2665], ["Ge", 0.25, 0.25, 0.2665], ["Ge", 0.0, 0.5, 0.2665], ["Ge", 0.25, 0.75, 0.2665], ["Ge", 0.5, 0.0, 0.2665], ["Ge", 0.75, 0.25, 0.2665], ["Ge", 0.5, 0.5, 0.2665], ["Ge", 0.75, 0.75, 0.2665], ["Ge", 0.125, 0.375, 0.2221], ["Ge", 0.375, 0.125, 0.2221], ["Ge", 0.125, 0.875, 0.2221], ["Ge", 0.375, 0.625, 0.2221], ["Ge", 0.625, 0.375, 0.2221], ["Ge", 0.875, 0.125, 0.2221], ["Ge", 0.625, 0.875, 0.2221], ["Ge", 0.875, 0.625, 0.2221], ["Ge", 0.0, 0.25, 0.1776], ["Ge", 0.25, 0.0, 0.1776], ["Ge", 0.0, 0.75, 0.1776], ["Ge", 0.25, 0.5, 0.1776], ["Ge", 0.5, 0.25, 0.1776], ["Ge", 0.75, 0.0, 0.1776], ["Ge", 0.5, 0.75, 0.1776], ["Ge", 0.75, 0.5, 0.1776], ["Ge", 0.125, 0.125, 0.1332], ["Ge", 0.375, 0.375, 0.1332], ["Ge", 0.125, 0.625, 0.1332], ["Ge", 0.375, 0.875, 0.1332], ["Ge", 0.625, 0.125, 0.1332], ["Ge", 0.875, 0.375, 0.1332], ["Ge", 0.625, 0.625, 0.1332], ["Ge", 0.875, 0.875, 0.1332], ["Ge", 0.9993, 0.0047, 0.0898], ["Ge", 0.2521, 0.2477, 0.0888], ["Ge", 0.0021, 0.5029, 0.0887], ["Ge", 0.2504, 0.7497, 0.0883], ["Ge", 0.5039, 0.0004, 0.0873], ["Ge", 0.7467, 0.2509, 0.0866], ["Ge", 0.4986, 0.5059, 0.0873], ["Ge", 0.751, 0.749, 0.0871], ["Ge", 0.1321, 0.3786, 0.0467], ["Ge", 0.3868, 0.1361, 0.0435], ["Ge", 0.1325, 0.887, 0.0475], ["Ge", 0.3777, 0.6341, 0.0416], ["Ge", 0.6249, 0.3857, 0.042], ["Ge", 0.8754, 0.1224, 0.0438], ["Ge", 0.6232, 0.8712, 0.0422], ["Ge", 0.894, 0.6399, 0.0429], ["Ge", 0.9914, 0.2693, 0.0045], ["Ge", 0.2762, 0.9914, 0.0036], ["Ge", 0.0037, 0.7901, 0.9974], ["Ge", 0.2609, 0.4943, 0.0009], ["Ge", 0.4731, 0.2904, 0.9973], ["Ge", 0.7694, 0.9758, 0.0009], ["Ge", 0.4883, 0.7662, 0.9924], ["Ge", 0.7771, 0.4992, 0.0032], ["Sc", 0.7442, 0.8157, 0.8392], ["O", 0.7051, 0.9917, 0.8605], ["O", 0.7513, 0.2578, 0.5917], ["O", 0.356, 0.6192, 0.7241], ["O", 0.5215, 0.7533, 0.64], ["O", 0.4965, 0.6755, 0.5625], ["O", 0.7926, 0.7413, 0.7859], ["O", 0.2649, 0.4979, 0.8792], ["Sc", 0.4262, 0.9326, 0.763], ["O", 0.5933, 0.7306, 0.8616], ["O", 0.7853, 0.2723, 0.9073], ["Ti", 0.9739, 0.2178, 0.811], ["O", 0.2599, 0.668, 0.488], ["Sc", 0.7059, 0.3478, 0.8526], ["O", 0.182, 0.5619, 0.9605], ["O", 0.707, 0.413, 0.7174], ["O", 0.3377, 0.8075, 0.8063], ["Sc", 0.3082, 0.4667, 0.7017], ["Sc", 0.4239, 0.7535, 0.6939], ["Sc", 0.892, 0.3943, 0.9237], ["Ti", 0.7958, 0.3996, 0.6115], ["O", 0.6979, 0.0441, 0.96], ["O", 0.538, 0.018, 0.8053], ["O", 0.2816, 0.7774, 0.6487], ["Sc", 0.4201, 0.1365, 0.8309], ["Ti", 0.1199, 0.1527, 0.6842], ["O", 0.9248, 0.573, 0.6416], ["O", 0.7681, 0.9693, 0.781], ["O", 0.9188, 0.0179, 0.9163], ["O", 0.6296, 0.3949, 0.7982], ["O", 0.9161, 0.8661, 0.7313], ["Ti", 0.3953, 0.1138, 0.6212], ["Sc", 0.6351, 0.6679, 0.6053], ["Sc", 0.7172, 0.8265, 0.7364], ["Ti", 0.9556, 0.9249, 0.7863], ["Ti", 0.0649, 0.4569, 0.771], ["O", 0.9524, 0.5683, 0.8023], ["O", 0.7687, 0.53, 0.9495], ["O", 0.941, 0.5156, 0.7221], ["Ti", 0.9922, 0.4671, 0.5412], ["O", 0.0187, 0.0717, 0.7942], ["O", 0.7729, 0.7964, 0.4981], ["O", 0.3248, 0.4744, 0.562], ["Sc", 0.4046, 0.3308, 0.5318], ["Ti", 0.7266, 0.1099, 0.6121], ["O", 0.3564, 0.9481, 0.8732], ["Sc", 0.1168, 0.7024, 0.532], ["Ti", 0.1584, 0.8258, 0.6807], ["Sc", 0.9301, 0.6817, 0.7468], ["O", 0.5573, 0.6976, 0.9504], ["O", 0.0618, 0.6921, 0.8743], ["O", 0.9406, 0.9823, 0.4967], ["O", 0.8766, 0.3684, 0.6617], ["Sc", 0.9202, 0.968, 0.6751], ["O", 0.5119, 0.2406, 0.9475], ["Sc", 0.352, 0.1859, 0.7317], ["Sc", 0.8485, 0.8966, 0.5399], ["O", 0.6936, 0.5125, 0.6334], ["Sc", 0.2496, 0.8904, 0.9205], ["O", 0.5585, 0.0861, 0.6365], ["O", 0.8703, 0.8643, 0.9818], ["O", 0.0075, 0.8062, 0.6464], ["O", 0.8078, 0.1974, 0.8276], ["O", 0.0804, 0.7969, 0.9491], ["O", 0.1477, 0.4244, 0.7223], ["O", 0.3818, 0.8669, 0.4634], ["Sc", 0.0653, 0.1039, 0.9157], ["Ti", 0.7955, 0.5216, 0.6895], ["O", 0.0274, 0.2526, 0.9513], ["O", 0.1727, 0.561, 0.7869], ["O", 0.9949, 0.8042, 0.5571], ["O", 0.5475, 0.0343, 0.4846], ["O", 0.4546, 0.4911, 0.4966], ["Ti", 0.4805, 0.3125, 0.8973], ["O", 0.8968, 0.3855, 0.469], ["Sc", 0.2118, 0.9395, 0.8244], ["O", 0.3367, 0.2611, 0.8732], ["O", 0.3016, 0.1381, 0.6662], ["O", 0.0968, 0.8412, 0.789], ["Ti", 0.937, 0.588, 0.858], ["O", 0.4743, 0.0579, 0.7195], ["Sc", 0.0493, 0.4513, 0.67], ["O", 0.8089, 0.4846, 0.8711], ["O", 0.106, 0.2826, 0.648], ["O", 0.0326, 0.4749, 0.8902], ["Ti", 0.9432, 0.7072, 0.6079], ["Ti", 0.5753, 0.3256, 0.7538], ["Sc", 0.6595, 0.6099, 0.905], ["O", 0.1071, 0.3413, 0.8093], ["O", 0.1099, 0.9813, 0.6787], ["O", 0.7266, 0.1825, 0.6686], ["O", 0.5704, 0.4455, 0.8907], ["O", 0.1029, 0.7114, 0.7171], ["O", 0.4363, 0.3459, 0.7142], ["Sc", 0.4265, 0.7879, 0.8602], ["Ti", 0.6918, 0.0745, 0.8108], ["O", 0.5404, 0.8169, 0.7371], ["Ti", 0.6368, 0.1259, 0.5181], ["O", 0.3637, 0.3923, 0.978], ["O", 0.3052, 0.2752, 0.4882], ["O", 0.2945, 0.853, 0.7236], ["O", 0.8299, 0.7109, 0.8833], ["Sc", 0.1731, 0.3515, 0.8658], ["O", 0.625, 0.6302, 0.4653], ["O", 0.2036, 0.0383, 0.9571], ["O", 0.8538, 0.0227, 0.6195], ["O", 0.3055, 0.0541, 0.7913], ["O", 0.9134, 0.8865, 0.8392], ["O", 0.3662, 0.9787, 0.5957], ["O", 0.2216, 0.4818, 0.6475], ["O", 0.8857, 0.3844, 0.9914], ["O", 0.1785, 0.1927, 0.7321], ["O", 0.954, 0.1338, 0.6968], ["O", 0.1231, 0.1248, 0.4666], ["Sc", 0.8294, 0.2592, 0.7135], ["O", 0.0361, 0.5598, 0.4925], ["O", 0.3473, 0.2445, 0.5888], ["O", 0.7741, 0.6723, 0.7067], ["O", 0.2996, 0.7274, 0.9], ["O", 0.9312, 0.3053, 0.7658], ["O", 0.721, 0.9593, 0.693], ["O", 0.1227, 0.9495, 0.8814], ["O", 0.3691, 0.8764, 0.9765], ["Sc", 0.7648, 0.0972, 0.9069], ["O", 0.0843, 0.3572, 0.5596], ["Ti", 0.3717, 0.6057, 0.5356], ["O", 0.05, 0.214, 0.8679], ["O", 0.7055, 0.0282, 0.5577], ["Sc", 0.9711, 0.8443, 0.8967], ["Sc", 0.2149, 0.3583, 0.6028], ["Ti", 0.1834, 0.6063, 0.9042], ["O", 0.0457, 0.5913, 0.5732], ["Ti", 0.6219, 0.0816, 0.6947], ["O", 0.2696, 0.7156, 0.563], ["O", 0.7493, 0.2025, 0.4887], ["O", 0.5692, 0.2169, 0.8635], ["O", 0.546, 0.2354, 0.539], ["Sc", 0.2299, 0.7125, 0.7634], ["O", 0.7904, 0.7496, 0.5949], ["Sc", 0.3845, 0.8059, 0.5987], ["O", 0.6703, 0.1857, 0.7464], ["O", 0.8446, 0.4618, 0.5626], ["O", 0.4532, 0.2421, 0.7831]]}, "structure_after_r2scan": {"lattice_angstrom": [[11.361, 0.0, 0.0], [0.0, 11.361, 0.0], [0.0, 0.0, 31.975]], "sites_fractional": [["Ge", 0.0102, 0.0217, 0.4484], ["Ge", 0.2263, 0.2211, 0.4422], ["Ge", 0.9842, 0.4918, 0.4417], ["Ge", 0.2798, 0.7594, 0.4414], ["Ge", 0.4735, 0.9754, 0.4387], ["Ge", 0.7904, 0.2769, 0.4423], ["Ge", 0.517, 0.5253, 0.4455], ["Ge", 0.7259, 0.7371, 0.448], ["Ge", 0.1279, 0.376, 0.4013], ["Ge", 0.3662, 0.1192, 0.3974], ["Ge", 0.1206, 0.8726, 0.4053], ["Ge", 0.384, 0.6251, 0.3964], ["Ge", 0.6264, 0.3752, 0.4047], ["Ge", 0.8845, 0.129, 0.3984], ["Ge", 0.626, 0.8739, 0.3998], ["Ge", 0.8673, 0.6309, 0.4014], ["Ge", 0.0051, 0.2543, 0.3541], ["Ge", 0.2426, 0.9927, 0.3552], ["Ge", 0.9996, 0.7505, 0.3571], ["Ge", 0.2512, 0.4998, 0.3555], ["Ge", 0.5002, 0.2494, 0.3573], ["Ge", 0.7517, 0.0024, 0.3562], ["Ge", 0.5052, 0.7526, 0.3534], ["Ge", 0.7469, 0.4996, 0.3565], ["Ge", 0.125, 0.125, 0.3109], ["Ge", 0.375, 0.375, 0.3109], ["Ge", 0.125, 0.625, 0.3109], ["Ge", 0.375, 0.875, 0.3109], ["Ge", 0.625, 0.125, 0.3109], ["Ge", 0.875, 0.375, 0.3109], ["Ge", 0.625, 0.625, 0.3109], ["Ge", 0.875, 0.875, 0.3109], ["Ge", 0.0, 0.0, 0.2665], ["Ge", 0.25, 0.25, 0.2665], ["Ge", 0.0, 0.5, 0.2665], ["Ge", 0.25, 0.75, 0.2665], ["Ge", 0.5, 0.0, 0.2665], ["Ge", 0.75, 0.25, 0.2665], ["Ge", 0.5, 0.5, 0.2665], ["Ge", 0.75, 0.75, 0.2665], ["Ge", 0.125, 0.375, 0.2221], ["Ge", 0.375, 0.125, 0.2221], ["Ge", 0.125, 0.875, 0.2221], ["Ge", 0.375, 0.625, 0.2221], ["Ge", 0.625, 0.375, 0.2221], ["Ge", 0.875, 0.125, 0.2221], ["Ge", 0.625, 0.875, 0.2221], ["Ge", 0.875, 0.625, 0.2221], ["Ge", 0.0, 0.25, 0.1776], ["Ge", 0.25, 0.0, 0.1776], ["Ge", 0.0, 0.75, 0.1776], ["Ge", 0.25, 0.5, 0.1776], ["Ge", 0.5, 0.25, 0.1776], ["Ge", 0.75, 0.0, 0.1776], ["Ge", 0.5, 0.75, 0.1776], ["Ge", 0.75, 0.5, 0.1776], ["Ge", 0.125, 0.125, 0.1332], ["Ge", 0.375, 0.375, 0.1332], ["Ge", 0.125, 0.625, 0.1332], ["Ge", 0.375, 0.875, 0.1332], ["Ge", 0.625, 0.125, 0.1332], ["Ge", 0.875, 0.375, 0.1332], ["Ge", 0.625, 0.625, 0.1332], ["Ge", 0.875, 0.875, 0.1332], ["Ge", 0.9984, 0.0043, 0.09], ["Ge", 0.251, 0.2469, 0.0891], ["Ge", 0.0007, 0.5016, 0.0888], ["Ge", 0.2502, 0.748, 0.0887], ["Ge", 0.5024, 0.9999, 0.0876], ["Ge", 0.7462, 0.2498, 0.087], ["Ge", 0.4969, 0.5047, 0.0874], ["Ge", 0.7491, 0.7488, 0.0875], ["Ge", 0.1258, 0.3723, 0.0464], ["Ge", 0.3814, 0.1314, 0.0428], ["Ge", 0.1269, 0.8809, 0.0479], ["Ge", 0.3719, 0.6288, 0.0409], ["Ge", 0.6194, 0.3798, 0.0419], ["Ge", 0.8721, 0.1197, 0.0436], ["Ge", 0.6174, 0.8674, 0.0422], ["Ge", 0.887, 0.6344, 0.0427], ["Ge", 0.9846, 0.2655, 0.0032], ["Ge", 0.2668, 0.9873, 0.004], ["Ge", 0.9934, 0.7858, 0.9986], ["Ge", 0.2534, 0.4867, 0.0014], ["Ge", 0.4674, 0.2845, 0.9967], ["Ge", 0.7625, 0.9738, 0.0021], ["Ge", 0.4801, 0.7618, 0.9921], ["Ge", 0.7698, 0.4927, 0.004], ["Sc", 0.7291, 0.8076, 0.8376], ["O", 0.6884, 0.9829, 0.8611], ["O", 0.7389, 0.2437, 0.5882], ["O", 0.3397, 0.6156, 0.7229], ["O", 0.5055, 0.7433, 0.6396], ["O", 0.4818, 0.6686, 0.5616], ["O", 0.7759, 0.7276, 0.7848], ["O", 0.2424, 0.4882, 0.8773], ["Sc", 0.4107, 0.9297, 0.7633], ["O", 0.5815, 0.7183, 0.86], ["O", 0.7673, 0.265, 0.9054], ["Ti", 0.9541, 0.2113, 0.8091], ["O", 0.2489, 0.673, 0.4866], ["Sc", 0.6856, 0.3426, 0.8512], ["O", 0.1664, 0.544, 0.9609], ["O", 0.6935, 0.406, 0.7132], ["O", 0.3279, 0.7927, 0.807], ["Sc", 0.2928, 0.4643, 0.6991], ["Sc", 0.4088, 0.7502, 0.6936], ["Sc", 0.8719, 0.387, 0.9233], ["Ti", 0.78, 0.3851, 0.6086], ["O", 0.6892, 0.0394, 0.9609], ["O", 0.5218, 0.0244, 0.8034], ["O", 0.2658, 0.7692, 0.6487], ["Sc", 0.4032, 0.1484, 0.8251], ["Ti", 0.1035, 0.1449, 0.6805], ["O", 0.912, 0.5673, 0.6406], ["O", 0.7458, 0.9524, 0.7819], ["O", 0.9057, 0.0088, 0.9151], ["O", 0.616, 0.3854, 0.7949], ["O", 0.902, 0.8579, 0.7319], ["Ti", 0.3851, 0.1039, 0.6157], ["Sc", 0.6196, 0.6596, 0.6042], ["Sc", 0.7008, 0.8176, 0.736], ["Ti", 0.9459, 0.9155, 0.7858], ["Ti", 0.0487, 0.4469, 0.7679], ["O", 0.9376, 0.5578, 0.8014], ["O", 0.7529, 0.5217, 0.9503], ["O", 0.9266, 0.5078, 0.7198], ["Ti", 0.9835, 0.4616, 0.5396], ["O", 0.9915, 0.0688, 0.7891], ["O", 0.7694, 0.7947, 0.4956], ["O", 0.3149, 0.4675, 0.5596], ["Sc", 0.3992, 0.3292, 0.5285], ["Ti", 0.7132, 0.0961, 0.6094], ["O", 0.3433, 0.918, 0.8769], ["Sc", 0.1023, 0.6989, 0.5301], ["Ti", 0.1455, 0.8203, 0.6814], ["Sc", 0.9124, 0.6717, 0.7463], ["O", 0.541, 0.6984, 0.9476], ["O", 0.0444, 0.6809, 0.8738], ["O", 0.9423, 0.9775, 0.4942], ["O", 0.8638, 0.3601, 0.6582], ["Sc", 0.9065, 0.9575, 0.674], ["O", 0.501, 0.2347, 0.9462], ["Sc", 0.3431, 0.1859, 0.7223], ["Sc", 0.8433, 0.8984, 0.5364], ["O", 0.6805, 0.503, 0.6303], ["Sc", 0.2348, 0.8723, 0.9238], ["O", 0.5461, 0.0746, 0.6331], ["O", 0.8624, 0.8622, 0.9829], ["O", 0.9887, 0.8002, 0.6468], ["O", 0.7877, 0.1914, 0.8256], ["O", 0.0655, 0.7838, 0.9494], ["O", 0.1324, 0.4139, 0.7191], ["O", 0.3783, 0.8683, 0.4617], ["Sc", 0.0535, 0.093, 0.9147], ["Ti", 0.7841, 0.5172, 0.6856], ["O", 0.0135, 0.2438, 0.9496], ["O", 0.1566, 0.5512, 0.7836], ["O", 0.9808, 0.799, 0.5569], ["O", 0.5409, 0.0417, 0.4817], ["O", 0.4437, 0.4938, 0.4936], ["Ti", 0.4626, 0.3079, 0.8968], ["O", 0.8906, 0.3824, 0.4658], ["Sc", 0.2085, 0.9211, 0.8288], ["O", 0.3196, 0.2584, 0.8711], ["O", 0.2909, 0.1331, 0.6598], ["O", 0.0879, 0.8369, 0.79], ["Ti", 0.9203, 0.5789, 0.857], ["O", 0.4591, 0.0496, 0.7167], ["Sc", 0.0368, 0.4438, 0.6663], ["O", 0.7869, 0.48, 0.8708], ["O", 0.0929, 0.2752, 0.6443], ["O", 0.0105, 0.4629, 0.889], ["Ti", 0.9281, 0.7031, 0.6068], ["Ti", 0.565, 0.3238, 0.7487], ["Sc", 0.6508, 0.6029, 0.9036], ["O", 0.0871, 0.3329, 0.8075], ["O", 0.0958, 0.9754, 0.6759], ["O", 0.7126, 0.1736, 0.6652], ["O", 0.5523, 0.4399, 0.8893], ["O", 0.0879, 0.7061, 0.717], ["O", 0.4241, 0.3452, 0.7071], ["Sc", 0.4102, 0.7624, 0.8626], ["Ti", 0.677, 0.0638, 0.8117], ["O", 0.5244, 0.8124, 0.7373], ["Ti", 0.6341, 0.1287, 0.5151], ["O", 0.3581, 0.3874, 0.9782], ["O", 0.3021, 0.2739, 0.4847], ["O", 0.2784, 0.8487, 0.7236], ["O", 0.8143, 0.7033, 0.8828], ["Sc", 0.1518, 0.3416, 0.8643], ["O", 0.6229, 0.6274, 0.4636], ["O", 0.1908, 0.0281, 0.9576], ["O", 0.8391, 0.0076, 0.618], ["O", 0.2901, 0.0406, 0.7954], ["O", 0.8996, 0.8775, 0.8385], ["O", 0.3529, 0.9667, 0.5924], ["O", 0.208, 0.4744, 0.6445], ["O", 0.8768, 0.3785, 0.9906], ["O", 0.1704, 0.1809, 0.7277], ["O", 0.9401, 0.128, 0.6934], ["O", 0.1199, 0.1247, 0.4638], ["Sc", 0.8147, 0.2526, 0.7103], ["O", 0.0279, 0.5558, 0.491], ["O", 0.3412, 0.2354, 0.5833], ["O", 0.7598, 0.6654, 0.7046], ["O", 0.2796, 0.7085, 0.9026], ["O", 0.914, 0.2979, 0.763], ["O", 0.7088, 0.9521, 0.6926], ["O", 0.1104, 0.9363, 0.8832], ["O", 0.3577, 0.8694, 0.978], ["Sc", 0.7517, 0.0893, 0.9071], ["O", 0.079, 0.3529, 0.5567], ["Ti", 0.3583, 0.6005, 0.5336], ["O", 0.0353, 0.1994, 0.8655], ["O", 0.6968, 0.0234, 0.5541], ["Sc", 0.9564, 0.8356, 0.8965], ["Sc", 0.2077, 0.3476, 0.6], ["Ti", 0.1625, 0.5924, 0.905], ["O", 0.0309, 0.5867, 0.5717], ["Ti", 0.609, 0.074, 0.6926], ["O", 0.2541, 0.7054, 0.5623], ["O", 0.7538, 0.192, 0.4857], ["O", 0.5492, 0.2166, 0.8614], ["O", 0.5481, 0.2458, 0.5337], ["Sc", 0.2164, 0.7049, 0.7632], ["O", 0.7745, 0.7389, 0.5952], ["Sc", 0.3687, 0.7938, 0.5982], ["O", 0.6546, 0.1819, 0.7415], ["O", 0.8366, 0.4474, 0.5611], ["O", 0.4333, 0.2426, 0.7756]]}, "definitions": "The barrier for holes is the channel's valence edge less the insulator's, and that for electrons is the insulator's conduction edge less the channel's. By our own rule, the glass's valence edge passes over one filled level for every 20 anions, which in oxides usually puts it 0.2 to 0.7 eV under the highest, and with nitrogen can put it further. Its conduction edge passes over up to as many empty levels that are spread over fewer than ten atoms.", "run_times": ["r²SCAN and HSE06 on the channel's crystal in our DFT code (8 atoms): 44 s on 16 vCPUs (Intel Xeon).", "melt, quench and vibrations of the glass with PET-MAD, 6 runs (108 atoms): 1,281 to 2,616 s each on 4 vCPUs (AMD EPYC, Intel Xeon).", "r²SCAN relaxation of the glass in our DFT code, 6 runs (108 atoms): 129 to 663 s each on 16 vCPUs (AMD EPYC, Intel Xeon).", "levels of the glass in our DFT code, once with HSE06 and twice with dielectric-dependent PBE0, 6 runs (108 atoms): 391 to 522 s each on 16 vCPUs (AMD EPYC, Intel Xeon).", "melt and quench of the insulator on the channel with PET-MAD, 10 runs (231 atoms): 575 to 1,794 s each on 16 vCPUs (AMD EPYC, Intel Xeon).", "r²SCAN relaxation of the stack in our DFT code, 10 runs (231 atoms): 480 to 847 s each on 16 vCPUs (Intel Xeon)."]}